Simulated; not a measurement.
{"subject": "Segregation of Zr in place of Al to the Σ5 (310)[001] symmetric tilt boundary of RhAl (CsCl type)", "series": ["Guests in place of Al at the Σ5 (310)[001] symmetric tilt boundary of RhAl (CsCl type), in which the guest changes", "Zr in place of Al at the grain boundaries of RhAl (CsCl type), in which the boundary changes"], "method": "Plane-wave PAW r²SCAN, at a cutoff of 450 eV, with no spin–orbit coupling, zero-point energy or entropy. The periodic cell has 156 sites and one guest for every 0.84 nm² of the boundary, 8.9 Å from its images. Its size is fixed, and its second boundary, whose atoms are held, is 12.7 Å away. The learned potential PET-MAD proposed forms at the boundary from 33 starts. r²SCAN relaxed 4 of those forms, mostly the likeliest to be lowest. The perfect crystal, in a cell of 128 sites, was searched likewise. Throughout, the perfect crystal included, the guest replaces one Al atom. It may prefer another sort of site, which isn't compared here. A guest beside a vacancy wasn't tried, and a large one may lie lower there. Relaxations ran to 0.015 eV/Å, looser than the program's default, on 5 k-points with a Gaussian smearing of 0.25 eV. Each energy is a single point on 27 k-points, at a smearing of 0.15 eV, with a search for lower electronic states, extrapolated to no smearing. In those the program solves a few k-points and interpolates to the rest, which isn't its default, and the search's trials take a coarser mesh. The other cells' meshes are about as dense. The other methods are such single points on r²SCAN's lowest structures, scaled to their own volume of RhAl: PBEsol (360 eV, lengths × 0.9977) and RPBE (360 eV, lengths × 1.0142). Neighbours are an element's atoms up to 1.25 times as far as its nearest. A Bader charge is left out where the program warned that the basins are ill-defined. A segregation energy is a form's energy less that of the guest's lowest form in the perfect crystal, so a negative one means that the boundary binds it. Whether the guest would dissolve or precipitate isn't tested.", "known_errors": "In our tests on 6 cases in conducting compounds, twice the area moved the lowest segregation energy by 0.03 eV on average (3% of the mean size, and at most 0.05 eV), and the change in the work of separation by 0.02 eV on average (2% of the mean size, and at most 0.03 eV). Harder searches on other potentials found a form over 0.05 eV lower, in the bulk or at the boundary, in 1 of 20 random cases, and on the faces in 1 of 20. The wider cells were of NiAl, RuAl and TiN, the searches were in those, ZrN and TaN, and neither had a silicide or an antisite.", "lab_check": "Too few measurements could be compared to pass or fail our segregation energies in conducting compounds. Against the only one, a loosely measured free energy in NiAl, r²SCAN bound the guest too strongly, by 438% of the measured size.", "clean_boundary": {"method": "r²SCAN", "crystal": "CsCl type", "sigma": 5, "disorientation_deg": 36.87, "energy_J_m2": 1.503, "excess_volume_A": 0.47, "work_of_separation_J_m2": 3.5, "roomiest_hole_radius_A": 2.24, "roomiest_hole_radius_in_the_bulk_A": 1.67, "repeat_in_coincidence_cells": 1, "found_by": "A search of 1,000 trials on interatomic potentials, ranked by the learned PET-MAD, varied the grains' slide, the boundary's number of atoms and its repeat, at the crystal's composition. r²SCAN relaxed the lowest candidates, and this is the lowest of those that ended soundly, or the simplest that ties with it."}, "in_the_perfect_crystal": [{"form": "in place of Al", "r²SCAN": {"site_without_the_guest": {"neighbours": "8 Rh at a mean 2.58 Å and 6 Al at a mean 2.98 Å", "Voronoi_volume_A3": 13.2}, "guest_to_neighbours_A": {"Rh": [2.65, 2.65, 2.65, 2.65, 2.65, 2.65, 2.65, 2.65], "Al": [3.02, 3.02, 3.02, 3.02, 3.02, 3.02]}, "guest_Voronoi_volume_A3": 14.1, "largest_move_of_the_host_A": 0.07, "guest_Bader_charge_e": 1.69}}], "at_the_boundary": [{"form": "in place of Al, on the plane (the roomiest site)", "such_places_per_nm2": 3.56, "r²SCAN": {"site_without_the_guest": {"neighbours": "8 Rh at a mean 2.71 Å and 6 Al at a mean 3.10 Å", "Voronoi_volume_A3": 15.7}, "guest_to_neighbours_A": {"Rh": [2.73, 2.73, 2.73, 2.73, 2.79, 2.79, 2.79, 2.79], "Al": [3.03, 3.04, 3.17, 3.17, 3.21, 3.21]}, "guest_Voronoi_volume_A3": 16.5, "largest_move_of_the_host_A": 0.06, "segregation_energy_eV": -1.2}}, {"form": "in place of Al, 1.9 Å from the plane", "such_places_per_nm2": 7.13, "r²SCAN": {"site_without_the_guest": {"neighbours": "8 Rh at a mean 2.64 Å and 5 Al at a mean 3.01 Å", "Voronoi_volume_A3": 14.4}, "guest_to_neighbours_A": {"Rh": [2.56, 2.56, 2.76, 2.76, 2.76, 2.76, 2.81, 2.81], "Al": [3.0, 3.02, 3.02, 3.04, 3.27]}, "guest_Voronoi_volume_A3": 15.8, "largest_move_of_the_host_A": 0.14, "segregation_energy_eV": -0.92}}, {"form": "in place of Al, 3.1 Å from the plane (the tightest site)", "such_places_per_nm2": 7.13, "r²SCAN": {"site_without_the_guest": {"neighbours": "8 Rh at a mean 2.57 Å and 6 Al at a mean 3.02 Å", "Voronoi_volume_A3": 13.2}, "guest_to_neighbours_A": {"Rh": [2.54, 2.54, 2.67, 2.67, 2.68, 2.68, 2.71, 2.71], "Al": [3.01, 3.01, 3.01, 3.02, 3.08, 3.17]}, "guest_Voronoi_volume_A3": 14.3, "largest_move_of_the_host_A": 0.15, "guest_Bader_charge_e": 1.7, "segregation_energy_eV": -0.43}}, {"form": "in place of Al, 1.3 Å from the plane", "such_places_per_nm2": 7.13, "r²SCAN": {"site_without_the_guest": {"neighbours": "6 Rh at a mean 2.55 Å and 6 Al at a mean 2.90 Å", "Voronoi_volume_A3": 14.2}, "guest_to_neighbours_A": {"Rh": [2.59, 2.59, 2.72, 2.72, 2.75, 2.75], "Al": [2.63, 3.03, 3.03, 3.03, 3.04, 3.09]}, "guest_Voronoi_volume_A3": 16.2, "largest_move_of_the_host_A": 0.27, "guest_Bader_charge_e": 1.58, "segregation_energy_eV": -0.31}}], "lowest_form": {"segregation_energy_eV": {"r²SCAN": -1.2, "PBEsol": -1.08, "RPBE": -1.01}, "agreement": "The methods agree on the sign. In r²SCAN, PBEsol and RPBE the boundary binds the guest. They span 0.19 eV, or 16% of the largest."}, "cohesion": {"method": "The cell is parted at a weak cut, though not the weakest, by 13 Å of vacuum, with a dipole correction, and relaxed. The change in the work of separation is the guest's energy on the faces less that in its lowest form at the boundary (Rice and Wang's measure), so a positive one strengthens it and a negative one embrittles it. This is ideal brittle parting, with no plasticity, and it matters only as far as the guest gathers there. r²SCAN relaxed 4 of the potential's forms on the faces.", "lab_check": "Too few measurements could be compared to pass or fail our changes to cohesion in conducting compounds. r²SCAN had the right sign for 0 of 2 guests that mechanical tests find to strengthen NiAl's boundaries, or for 2 of 2 with the guest left where the cut finds it. No other compound was checked.", "with_the_guest_in_its_lowest_form_on_or_just_under_either_face": {"form": "in place of Al, 1.4 Å beneath the outermost plane of a face that ends in Al, though open to the vacuum", "r²SCAN": {"site_without_the_guest": {"neighbours": "6 Rh at a mean 2.58 Å and 4 Al at a mean 3.00 Å"}, "guest_to_neighbours_A": {"Rh": [2.61, 2.61, 2.64, 2.64, 2.85, 2.85], "Al": [3.04, 3.04, 3.15, 3.25]}, "largest_move_of_the_host_A": 0.08, "guest_Bader_charge_e": 1.64, "change_in_work_function_eV": -0.14, "segregation_energy_eV": -1.05}, "change_in_work_of_separation_eV_per_guest": {"r²SCAN": 0.15, "PBEsol": 0.16, "RPBE": 0.22}, "at_this_coverage": {"r²SCAN": {"J_m2": 0.03, "percent_of_the_clean_work": 0.8}}, "agreement": "The methods agree on the sign. In r²SCAN, PBEsol and RPBE it raises the work of this parting, which may not be the easiest. They span 0.07 eV, or 32% of the largest."}, "with_the_guest_left_where_that_cut_finds_it": {"form": "in place of Al, 1.3 Å beneath the outermost plane of a face that ends in Rh, though open to the vacuum", "r²SCAN": {"site_without_the_guest": {"neighbours": "6 Rh at a mean 2.54 Å and 5 Al at a mean 3.00 Å"}, "guest_off_that_site_A": 0.34, "guest_to_neighbours_A": {"Rh": [2.5, 2.5, 2.77, 2.77, 2.79, 2.79], "Al": [3.04, 3.04, 3.08, 3.11, 3.28]}, "largest_move_of_the_host_A": 0.19, "guest_Bader_charge_e": 1.65, "change_in_work_function_eV": 0.04, "segregation_energy_eV": -0.96}, "change_in_work_of_separation_eV_per_guest": {"r²SCAN": 0.24, "PBEsol": 0.2, "RPBE": 0.23}, "at_this_coverage": {"r²SCAN": {"J_m2": 0.05, "percent_of_the_clean_work": 1.3}}, "agreement": "The methods agree on the sign. In r²SCAN, PBEsol and RPBE it raises the work of this parting, which isn't the easiest. They span 0.04 eV, or 17% of the largest."}}, "structure": {"about": "The lowest form at the boundary, relaxed in r²SCAN, in Å, from the guest outwards. The boundary is normal to z.", "cell": [[8.936, 0.0, 0.0], [0.0, 9.419, 0.0], [0.0, 0.0, 25.427]], "atoms": "Zr 0.00 0.00 0.00; Rh -1.52 -1.84 1.32; Rh 1.52 -1.84 -1.32; Rh -1.53 -1.84 -1.32; Rh 1.52 -1.84 1.32; Rh 1.51 0.98 -2.13; Rh -1.51 0.98 2.13; Rh 1.51 0.98 2.13; Rh -1.51 0.98 -2.13; Al 3.03 -0.01 0.00; Al -3.04 0.00 0.00; Al 0.00 2.89 -1.31; Al 0.00 2.89 1.31; Al 0.00 -0.95 -3.07; Al 0.00 -0.95 3.07; Al 0.00 -3.73 -1.95; Al 0.00 -3.73 1.95; Al 2.97 2.85 -1.31; Al -2.97 2.85 1.31; Al -2.98 2.85 -1.31; Al 2.98 2.85 1.31; Al 2.99 -0.94 -3.08; Al -2.99 -0.94 3.08; Al 2.99 -0.94 3.08; Al -2.99 -0.94 -3.08; Al 0.00 1.87 -3.99; Al 0.00 1.87 3.99; Rh -1.50 4.61 0.00; Rh 1.50 4.61 0.00; Rh 4.47 -1.83 -1.31; Rh -4.47 -1.84 1.31; Rh 4.47 0.96 -2.10; Rh -4.47 0.96 2.10; Rh 1.49 3.82 -3.08; Rh -1.49 3.82 -3.08; Rh -1.49 3.82 3.08; Rh 1.49 3.82 3.08; Rh 1.49 -2.85 -4.04; Rh -1.49 -2.85 4.04; Rh -1.49 -2.85 -4.04; Rh 1.49 -2.85 4.04; Rh 1.49 -0.01 -4.97; Rh -1.49 -0.01 -4.97; Rh 1.49 -0.01 4.97; Rh -1.49 -0.01 4.97; Al 3.00 -3.76 -1.96; Al -3.00 -3.76 1.96; Al -3.00 -3.76 -1.96; Al 3.00 -3.76 1.96; Al 2.99 1.87 -4.00; Al -2.99 1.87 4.01; Al -2.99 1.87 -4.00; Al 2.99 1.87 4.01; Al 0.00 -1.91 -5.89; Al 0.00 -1.91 5.89; Rh 4.47 4.54 0.00; Rh 4.47 3.81 -3.08; Rh -4.47 3.81 3.08; Rh 4.47 -2.85 -4.04; Rh -4.47 -2.85 4.04; Rh 1.49 2.81 -5.88; Rh -1.49 2.81 -5.88; Rh -1.49 2.81 5.88; Rh 1.49 2.81 5.88; Rh 4.47 -0.01 -4.98; Rh -4.47 -0.01 4.98; Al 0.00 -4.70 -4.96; Al 0.00 -4.70 4.96; Al 2.98 -1.91 -5.89; Al -2.98 -1.91 -5.89; Al 2.98 -1.91 5.89; Al -2.98 -1.91 5.89; Al 0.00 0.93 -6.85; Al 0.00 0.93 6.85; Al 2.98 -4.70 -4.97; Al -2.98 -4.70 -4.97; Al 2.98 -4.70 4.97; Al -2.98 -4.70 4.97; Al 2.98 0.93 -6.85; Al -2.98 0.93 -6.85; Al 2.98 0.93 6.85; Al -2.98 0.93 6.85; Rh 4.47 2.82 -5.88; Rh -4.47 2.82 5.88; Rh 1.49 -0.97 -7.77; Rh -1.49 -0.97 -7.77; Rh 1.49 -0.97 7.77; Rh -1.49 -0.97 7.77; Rh 1.49 -3.80 -6.87; Rh -1.49 -3.80 -6.87; Rh 1.49 -3.80 6.87; Rh -1.49 -3.80 6.87; Al 0.00 3.71 -7.78; Al 0.00 3.71 7.78; Rh 4.47 -0.97 -7.77; Rh 4.47 -0.97 7.77; Rh 1.49 1.86 -8.70; Rh 1.49 1.86 8.70; Rh -1.49 1.86 -8.70; Rh -1.49 1.86 8.70; Rh 4.47 -3.80 -6.87; Rh 4.47 -3.80 6.87; Al 2.98 3.72 -7.78; Al 2.98 3.72 7.78; Al -2.98 3.72 -7.78; Al -2.98 3.72 7.78; Al 0.00 -2.85 -8.75; Al 0.00 -2.85 8.75; Al 0.00 -0.04 9.66; Al 0.00 -0.04 -9.66; Al 2.98 -2.85 -8.75; Al 2.98 -2.85 8.75; Al -2.98 -2.85 -8.75; Al -2.98 -2.85 8.75; Rh 4.47 1.86 -8.70; Rh 4.47 1.86 8.70; Al 2.98 -0.04 9.66; Al 2.98 -0.04 -9.66; Al -2.98 -0.04 9.66; Al -2.98 -0.04 -9.66; Rh 1.49 4.61 -9.66; Rh -1.49 4.61 -9.66; Rh 1.49 4.61 9.66; Rh -1.49 4.61 9.66; Rh 1.49 -1.95 10.64; Rh -1.49 -1.95 -10.64; Rh 1.49 -1.95 -10.64; Rh -1.49 -1.95 10.64; Al 0.00 2.75 -10.78; Al 0.00 2.75 10.78; Al 2.98 2.75 -10.78; Al -2.98 2.75 -10.78; Al 2.98 2.75 10.78; Al -2.98 2.75 10.78; Rh 1.49 0.84 11.42; Rh 1.49 0.84 -11.42; Rh -1.49 0.84 11.42; Rh -1.49 0.84 -11.42; Rh 4.47 4.62 -9.66; Rh 4.47 4.62 9.66; Rh 4.47 -1.95 10.64; Rh 4.47 -1.95 -10.64; Al 0.00 -3.84 11.41; Al 0.00 -3.84 -11.41; Rh 4.47 0.84 11.42; Rh 4.47 0.84 -11.42; Al 2.98 -3.84 11.41; Al 2.98 -3.84 -11.41; Al -2.98 -3.84 11.41; Al -2.98 -3.84 -11.41; Al 0.00 -0.99 12.71; Al 2.98 -0.99 12.71; Al -2.98 -0.99 12.71; Rh 1.49 3.87 12.71; Rh -1.49 3.87 12.71; Rh 4.47 3.87 12.71"}, "run_times": ["relaxations with the learned potential PET-MAD, which propose the guest's sites, 3 runs (128 to 156 atoms): 58 to 134 s each on 16 vCPUs (AMD EPYC, Intel Xeon).", "r²SCAN relaxation, 8 runs (128 to 156 atoms): 104 to 433 s each on 8 vCPUs (AMD EPYC, Intel Xeon).", "r²SCAN single point, with a search for lower electronic states, in the DFT code, 3 runs (128 to 156 atoms): 32 to 101 s each on one H100.", "r²SCAN single point, with a search for lower electronic states, in the DFT code, 6 runs (128 to 156 atoms): 238 to 1,532 s each on 16 vCPUs (AMD EPYC, Intel Xeon).", "PBEsol stresses of the perfect crystal, for its lattice, in the DFT code (2 atoms): 10 s on 16 vCPUs (AMD EPYC).", "PBEsol single point, with a search for lower electronic states, in the DFT code, 2 runs (128 to 156 atoms): 66 to 374 s each on 16 vCPUs (AMD EPYC, Intel Xeon 6975P-C).", "PBEsol single point, with a search for lower electronic states, in the DFT code, 3 runs (128 to 156 atoms): 21 to 37 s each on one H100.", "RPBE stresses of the perfect crystal, for its lattice, in the DFT code (2 atoms): 8 s on 16 vCPUs (AMD EPYC).", "RPBE single point, with a search for lower electronic states, in the DFT code, 2 runs (128 to 156 atoms): 139 to 393 s each on 16 vCPUs (Intel Xeon, Intel Xeon 6975P-C).", "RPBE single point, with a search for lower electronic states, in the DFT code, 3 runs (128 to 156 atoms): 17 to 36 s each on one H200.", "PBEsol single point, with a search for lower electronic states, in the DFT code, 2 runs (156 atoms): 23 to 37 s each on one H200.", "r²SCAN relaxation (156 atoms): 18 s on one H200.", "r²SCAN relaxation, 5 runs (156 atoms): 197 to 453 s each on 16 vCPUs (AMD EPYC, Intel Xeon, Intel Xeon 6975P-C).", "r²SCAN single point, with a search for lower electronic states, in the DFT code (156 atoms): 58 s on one H200.", "RPBE single point, with a search for lower electronic states, in the DFT code, 2 runs (156 atoms): 37 to 38 s each on one H100."]}